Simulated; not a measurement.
{"formula": "Sr4MnN4", "space_group": "P-1", "property": "effective masses", "method": {"name": "r²SCAN without spin–orbit coupling or phonons, as the bare bands' conductivity masses, averaged over each edge's carriers at 300 K", "program": "The DFT code and BoltzTraP2 26.3.1", "known_error": "We have no test on magnets, whose masses depend strongly on the functional."}, "notes": ["A carrier's mass is the harmonic mean over directions.", "The distance to the next band is the least at one k-point, among the states within 0.1 eV of the edge.", "The moments are held in their order, which a real crystal may have lost at 300 K. Another order, even of nearly the same energy, can halve or double a heavy mass.", "The remaining notes are on the crystal's structure and ground state.", "r²SCAN can choose the wrong magnetic order, or give one to a crystal that really has none."], "caution": "Some of these results are doubtful; see the notes after them.", "values": {"electron_mass_mₑ": 1.7, "electron_masses_by_direction_mₑ": {"at 20° from the normal to the bc plane": 0.87, "at 19° from b": 2.2, "at 5° from the normal to the ab plane": 4.5}, "electron_density_of_states_mass_mₑ": 2.2, "effective_density_of_conduction_states_at_300_K_per_cm3": 8.3e+19, "distance_to_the_next_conduction_band_of_its_spin_eV": 0.28, "hole_mass_mₑ": 2.4, "hole_masses_by_direction_mₑ": {"at 6° from [1−10]": 1.4, "at 5° from [110]": 2.4, "at 5° from the normal to the ab plane": 8.2}, "hole_density_of_states_mass_mₑ": 3.0, "effective_density_of_valence_states_at_300_K_per_cm3": 1.3e+20, "distance_to_the_next_valence_band_of_its_spin_eV": 0.1}, "structure": {"cell": {"a": 6.16, "b": 6.501, "c": 9.274, "alpha": 108.36, "beta": 100, "gamma": 93.36}, "sites": [["Sr", "2i", 0.2333, 0.4786, 0.3633], ["Sr", "2i", 0.268, 0.3365, 0.8735], ["Sr", "2i", 0.2617, 0.9675, 0.0871], ["Sr", "2i", 0.2406, 0.0662, 0.4834], ["Mn", "2i", 0.2879, 0.7222, 0.7305], ["N", "2i", 0.0702, 0.8902, 0.7778], ["N", "2i", 0.1853, 0.4414, 0.6299], ["N", "2i", 0.4663, 0.7172, 0.9018], ["N", "2i", 0.4567, 0.8251, 0.6216]], "relaxed_in": "r²SCAN", "starting_structure": "a calculated one from the Materials Project"}, "ground_state": {"method": "r²SCAN", "program": "dft", "energy_above_hull_meV_per_atom": 78, "magnetic_order": "antiferromagnetic"}, "notes_on_the_results": {"notes": ["The real crystal may be a metal, without these band edges.", "The magnetic cell is twice as large as the crystal's primitive cell. That folds the bands, so the next band can be the same one, brought from another wavevector.", "The remaining notes are on the crystal's structure and ground state.", "The crystal's relaxation moved far from the starting structure.", "Another structure of this formula, one from the Materials Project in space group Pnma, lies 32 meV per atom below the crystal.", "Without a U, the gap in r²SCAN of a compound with moments on an open d shell can be several times too narrow."]}, "run_times": {"this_property": ["r²SCAN single point with band energies, 6 runs (36 atoms, 60 k-points, spin-polarised): from 59 s (bands at 52 k-points) to 2.9 min (bands at 303 k-points) on 16 vCPUs (AMD EPYC), summing to 12 min.", "BoltzTraP2, band interpolation and Boltzmann transport (36 atoms, 14 bands, 581 irreducible k-points): 7 s on 4 vCPUs (AMD EPYC).", "Together these used 3.3 vCPU-hours."]}}